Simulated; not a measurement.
{"fragment": "RhF", "formula": "RhF", "face": "MnP-type RhSi(011)", "about": "Part of a network of reactions for the thermal atomic layer deposition of RhSi on itself. The slab was cut from the crystal at rev-vdW-DF2's lattice (a = 5.570, b = 3.107, c = 6.393 Å), and is 7.0 Å thick, with its lowest 50% of atoms held and Si outermost. In rev-vdW-DF2 it had the lowest surface energy of 38 endings of 9 low-index faces that aren't polar, each in its smallest cell, at chemical potentials midway between those of the film's equilibria with its two neighbouring solids. In rev-vdW-DF2's tests of this slab with Cl, CO and an adatom, a finer k-mesh than the energies' moved an energy of adsorption by up to 0.02 eV (1.2%), and more held layers by 0.05 eV (3.8%), where the percentages are of those energies' mean size. The film is taken to be this form of the crystal, though it may grow in another, or be amorphous.", "method": "Plane-wave PAW DFT. rev-vdW-DF2 made the structures and vibrations, from starts that learned potentials proposed, and r²SCAN+rVV10, optB88-vdW and RPBE are single points on those structures. optB88-vdW is close kin to rev-vdW-DF2, so their agreement shows little, and RPBE has no dispersion, so it binds large fragments too weakly. A star marks what is adsorbed. Each fragment is alone in its cell on a clean face, where a film that grows is crowded and rough. Energies are electronic, with no zero-point energy unless they say so. The slab is Rh48Si48, with its lowest 48 atoms held, in a cell of 1.58 nm² by 22.5 Å, with a dipole correction. Its k-mesh is 2×2 shifted for structures and 2×2 shifted for energies, which are extrapolated from a Gaussian smearing of 0.2 eV. Each energy had a search for lower electronic states. rev-vdW-DF2's also tested for a magnet, and the other methods have spin only where it found one. Free molecules and solids were relaxed in rev-vdW-DF2 too, in cells and meshes of their own, and each method has one cutoff for them and the slab. Atoms count as bonded within 1.22 times the sum of their covalent radii plus 0.1 Å, and hollows of different stacking aren't told apart. Wavenumbers are with the slab held still, so by the reduced mass the stretch of a bond to one of its atoms is too low, by up to about half where that atom is much the lighter.", "search": "The learned potential PET-MAD relaxed 40 starts, which were made by docking it at random sites. It then tried 16 changes to the lowest. Another learned potential relaxed 48 more starts. DFT relaxed 8 of the proposed structures.", "known_errors": ["Against 9 binding energies of H, O and small molecules on Ru, Rh and Ir, derived from measurements, the mean absolute error was 0.33 eV (29% of the mean size) in rev-vdW-DF2, 0.49 (43%) in r²SCAN+rVV10, 0.33 (29%) in optB88-vdW and 0.29 (25%) in RPBE. In rev-vdW-DF2, all of them were too strong. RPBE's error is mostly that of NH₃ and two alkanes, which it binds too weakly or not at all. In rev-vdW-DF2, 7 differences between them of over 0.2 eV (0.61 on average) were 25% off, and 100% had the right sign. So rev-vdW-DF2 missed our pass mark (0.2 eV and 25%, with differences under 50% off and 85% right in sign). Trends between faces are barely tested. No measured case had a halogen, a precursor or a large ligand, or was on Mo or a compound.", "In all 26 whole reactions that were checked against tabulated enthalpies (of metal halides, carbonyls and RuO₄), all four methods put the way from the gaseous precursor to the film too far uphill, by a mean 1.6 to 1.9 eV a molecule (47% to 57% of the mean size). Their spread doesn't show this error, and how it's shared among the steps is unknown.", "A random 75 early fragments were searched again, about three times as hard and from another seed. In rev-vdW-DF2 that found a state over 0.1 eV lower (3% of a mean formation energy) in 6 of them, by at most 0.8 eV. The larger ones among them had had about 50 to 65 starts on PET-MAD, where later ones have 112."], "first_starts_that_became_something_else_on_PET-MAD": {"Rh* + F*": 16}, "formation_energy_eV": {"reaction": "Rh(solid) + HF(g) → RhF* + 0.5 H2(g)", "rev-vdW-DF2": -0.05, "r²SCAN+rVV10": -0.19, "optB88-vdW": -0.21, "RPBE": -0.2, "range": "0.16 eV, 98% of their mean size (0.16 eV without RPBE)", "signs": "agree"}, "in_rev-vdW-DF2": {"bonded": "Rh to 2 Rh and 2 Si; F to 1 Si", "bonds_to_the_slab_Å": {"Rh1–Si(s)": [2.2, 2.45], "Rh1–Rh(s)": [2.71, 2.74], "F2–Si(s)": [1.67]}, "bader_charge_e": -1.3, "bader_charges_e": {"Rh1": -0.45, "F2": -0.85}, "work_function_eV": {"clean": 4.84, "with_it": 4.78}, "d_band_centre_of_the_bonded_atoms_when_clean_eV": -2.06, "largest_move_of_a_slab_atom_Å": 0.31, "poses_and_their_eV_above_it_on_the_structures_mesh": [["Rh to 2 Rh and 2 Si; F to 1 Si", 0.0], ["Rh to 2 Rh and 2 Si; F to 1 Si", 0.03], ["Rh to 4 Rh and 2 Si", 0.32], ["Rh to 4 Rh and 2 Si", 0.41], ["Rh to 2 Rh and 2 Si", 0.47]], "structure_Å": "Rh1 0.00 0.00 1.61; F2 2.05 1.46 1.92; Rh(s) -0.65 0.91 -0.85; Rh(s) 1.34 -1.01 -0.55; Si(s) 1.61 1.30 0.31; Si(s) -0.99 -1.36 0.19"}, "notes_on_the_results": {"doubts": ["It is 0.32 eV higher in rev-vdW-DF2 in the lowest pose found with no bond past the usual limit."]}, "run_times": ["a search for a fragment's poses with the learned potential PET-MAD (98 atoms): 190 s on 16 vCPUs (Intel Xeon).", "relaxations with a learned potential, and not DFT (98 atoms): 4 s on one shared H100.", "rev-vdW-DF2 relaxation of a slab, 9 runs (96 to 98 atoms): 34 to 503 s each on 16 vCPUs (AMD EPYC, Intel Xeon).", "rev-vdW-DF2 single point on a slab, with a search for lower electronic states, 3 runs (96 to 98 atoms): 20 to 350 s each on 16 vCPUs (AMD EPYC, Intel Xeon).", "r²SCAN+rVV10 single point on a slab, with a search for lower electronic states, 2 runs (96 to 98 atoms): 98 to 124 s each on 16 vCPUs (AMD EPYC).", "optB88-vdW single point on a slab, with a search for lower electronic states, 2 runs (96 to 98 atoms): 34 to 41 s each on 16 vCPUs (AMD EPYC).", "RPBE single point on a slab, with a search for lower electronic states, 2 runs (96 to 98 atoms): 19 to 47 s each on 16 vCPUs (AMD EPYC).", "rev-vdW-DF2 force constants of an adsorbate by finite differences in the DFT code (98 atoms): 576 s on 16 vCPUs (Intel Xeon)."]}